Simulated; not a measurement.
{"formula": "MnGeO3", "space_group": "Pbca", "property": "sound speeds, the Debye temperature, and rough estimates of the thermal conductivity", "method": {"name": "Christoffel's equation for sound, starting from the crystal as relaxed in revPBE+D3", "program": "dft", "run_in": "revPBE+D3", "by_quantity": ["Debye temperature, longitudinal speed of sound, transverse speed of sound: revPBE+D3, from the elastic constants"], "in_general": "The elastic constants, from strained cells in the ground state's own method, give the speeds and the Debye temperature. Cahill's model gives the conductivity of a glass, and Slack's formula a rough one for the crystal, with no scattering calculated and the anharmonicity guessed from Poisson's ratio. In our test on 51 measured crystals, with r²SCAN's elastic constants, Slack's was typically off by a factor of 2.6, either way. The ground state's own program gives the stresses. Our own scripts fit the elastic constants to them, and apply the published formulas."}, "caution": "Some of these results are doubtful; see the notes after them.", "structure": {"cell": {"a": 5.481, "b": 19.412, "c": 9.242}, "sites": [["Mn", "8c", 0.1397, 0.1232, 0.1514], ["Mn", "8c", 0.1518, 0.1228, 0.5146], ["Ge", "8c", 0.0346, 0.7295, 0.6566], ["Ge", "8c", 0.2025, 0.0277, 0.8367], ["O", "8c", 0.0242, 0.68, 0.1617], ["O", "8c", 0.0464, 0.6914, 0.4852], ["O", "8c", 0.1147, 0.5556, 0.6814], ["O", "8c", 0.1723, 0.5691, 0.9866], ["O", "8c", 0.1828, 0.1918, 0.7229], ["O", "8c", 0.1963, 0.5633, 0.3379]], "relaxed_in": "revPBE+D3", "starting_structure": "a calculated one from the Materials Project"}, "values": {"longitudinal_sound_speed_of_a_polycrystal_in_km/s": 5.55, "shear_sound_speed_of_a_polycrystal_in_km/s": 2.85, "Debye_mean_of_the_sound_speeds_in_km/s": 3.19, "highest_sound_speed_in_any_direction_in_km/s": 5.92, "lowest_sound_speed_in_any_direction_in_km/s": 2.55, "acoustic_impedance_of_a_polycrystal_in_MRayl": 26.3, "Debye_temperature_from_the_elastic_constants_in_K": 411, "least_lattice_thermal_conductivity_at_300_K_by_Cahill's_model_in_W/(m_K)": 1.02, "lattice_thermal_conductivity_at_300_K_by_Slack's_formula_in_W/(m_K)": 0.9}, "notes_on_the_results": {"notes": ["Sound, from the elastic constants by the DFT code's revPBE+D3: in a polycrystal 5.55 km/s lengthwise and 2.85 in shear, from a bulk modulus of 94.3 GPa, a shear modulus of 38.6 GPa and a density of 4.74 g/cm³. Its acoustic impedance is 26.3 MRayl.", "The three waves' speeds in km/s are 5.77, 2.90 and 2.87 along a; 5.92, 2.97 and 2.87 along b; 4.91, 2.97 and 2.90 along c. Over all directions they range from 2.55 to 5.92.", "Debye temperature: 411 K, from a mean speed of 3.19 km/s, which is over the single crystal's directions and weights the slowest waves most.", "Cahill's model gives 1.02 W/(m K) at 300 K for the conductivity that its lattice would have as a glass, which is roughly the least that it could have.", "Slack's formula gives 0.86 W/(m K) at 300 K, for 80 atoms in the primitive cell and a Grüneisen parameter of 1.90, which is only guessed from Poisson's ratio, 0.32. No scattering of phonons was calculated. That is under the value for a glass, so one of the two estimates has failed here."], "on_the_method": {"caveats": ["D3's coefficients change steeply with this crystal's size, which may have given it a false cell, energy, modulus or magnetic order."]}}, "run_times": {"this_calculation": ["revPBE+D3 relaxation in a fixed cell for the elastic constants, 6 runs (80 atoms, 135 k-points, spin-polarised): from 26 min to 49 min (both of those: 6 steps) on 32 vCPUs, summing to 3.5 h.", "revPBE+D3 relaxation in a fixed cell for the elastic constants (80 atoms, 135 k-points, spin-polarised, 2 steps): 48 min on 16 vCPUs (Intel Xeon).", "revPBE+D3 single point for the elastic constants (80 atoms, 135 k-points, spin-polarised): 16 min on 16 vCPUs (Intel Xeon).", "Together these used 129 vCPU-hours."]}}